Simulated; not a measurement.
{"formula": "Ti4Nb2C3Sb3", "space_group": "C2/c", "property": "relaxed structure and formation energy", "method": {"name": "r²SCAN", "program": "dft", "known_error": "On compounds other than oxides and halides in our tests, it missed measured formation enthalpies by 0.06 eV per atom and volumes by 1.6% on average. Its competing phases and elements may have used any of our builds. Put on one zero, their energies agreed within 0.13 meV per atom in nine of ten, but about one magnetic run in fifty ended in another state."}, "notes": ["A learned potential took the relaxation's first steps, and DFT finished it. No distortion of lower symmetry was looked for, except any that an order of spins or orbitals brings, so the crystal may be unstable against one.", "The values with spin–orbit coupling rest on a further run, with no atom moved. All the others leave it out.", "The hull is built from a list of measured and predicted phases of these elements, in the same method. Most of those were relaxed by a learned potential and then loosely by DFT, which in a few left the potential's cell as it was.", "In our tests the cohesive energies of 22 transition metals missed by 0.4 eV per atom on average, and a compound carries its elements' errors in proportion.", "The states at the Fermi level are averaged over about 0.1 eV.", "A label such as Ti1 counts that element's sites, in the structure's order.", "Our list of phases has no other structure of this formula, so none was compared."], "structure": {"cell": {"a": 9.905, "b": 5.73, "c": 13.339, "beta": 104.33}, "sites": [["Ti", "8f", 0.1109, 0.082, 0.083], ["Ti", "8f", 0.2217, 0.0841, 0.4171], ["Nb", "8f", 0.056, 0.4164, 0.9169], ["C", "4c", 0.25, 0.25, 0], ["C", "8f", 0.0857, 0.243, 0.5001], ["Sb", "4e", 0, 0.9229, 0.25], ["Sb", "8f", 0.1701, 0.4131, 0.2502]], "relaxed_in": "r²SCAN", "before_relaxation": {"source": "a calculated one from the Open Quantum Materials Database", "space_group": "C2/c", "cell": {"a": 9.919, "b": 5.729, "c": 13.439, "beta": 104.25}, "sites": [["Ti", "8f", 0.1107, 0.082, 0.0821], ["Ti", "8f", 0.2219, 0.0843, 0.4179], ["Nb", "8f", 0.0563, 0.4158, 0.9169], ["C", "4c", 0.25, 0.25, 0], ["C", "8f", 0.0853, 0.2442, 0.5], ["Sb", "4e", 0, 0.9243, 0.25], ["Sb", "8f", 0.1704, 0.4136, 0.2501]]}}, "values": {"formation_energy_eV_per_atom": -0.69, "energy_above_hull_meV_per_atom": 20, "cohesive_energy_eV_per_atom": 5.86, "band_gap_eV": 0.0, "states_at_fermi_level_per_eV_per_atom": 0.52, "unenhanced_sommerfeld_coefficient_mJ_per_K2_per_mol_of_atoms": 1.22, "density_g_per_cm3": 7.05, "volume_Å3_per_atom": 15.28, "magnetic_order": "none", "formation_energy_with_spin_orbit_eV_per_atom": -0.689, "band_gap_with_spin_orbit_eV": 0.0, "states_at_fermi_level_with_spin_orbit_per_eV_per_atom": 0.52, "dimensions_of_bonding": 3, "is_polar": false, "nearest_neighbours_Å": {"Ti–C": 2.15, "Nb–C": 2.19, "Ti–Sb": 2.86}, "neighbours": {"Ti1 and Ti2": "3 C at 2.15 to 2.19 Å, 5 Ti (2 at 2.86 and 3 at 3.29 to 3.32 Å), 3 Sb at 2.86 to 2.88 Å and 4 Nb (1 at 2.87 to 2.88 and 3 at 3.30 to 3.32 Å)", "Nb": "3 C (1 at 2.19 and 2 at 2.23 Å), 8 Ti (2 at 2.87 to 2.88 and 6 at 3.30 to 3.32 Å), 1 Nb at 2.88 Å and 3 Sb (2 at 2.90 and 1 at 2.91 Å)", "C1": "2 Nb at 2.19 Å and 4 Ti at 2.19 Å [CNb₂Ti₄ octahedron, angles 82 to 98°]", "C2": "4 Ti (2 at 2.15 and 2 at 2.19 Å) and 2 Nb at 2.23 Å [CTi₄Nb₂ octahedron, angles 80 to 99°]", "Sb1 and Sb2": "4 Ti at 2.86 to 2.88 Å, 2 Nb at 2.90 to 2.91 Å and 6 Sb at 3.27 to 3.37 Å"}, "lowest_mixture_of_other_formulas": [{"formula": "Ti3C2Sb", "space_group": "P6_3/mmc", "share_of_atoms": 0.333, "formation_energy_eV_per_atom": -0.852, "structure_is_from": "OQMD"}, {"formula": "Ti6C5", "space_group": "C2/m", "share_of_atoms": 0.306, "formation_energy_eV_per_atom": -0.984, "structure_is_from": "Alexandria"}, {"formula": "Nb5Sb4", "space_group": "I4/m", "share_of_atoms": 0.208, "formation_energy_eV_per_atom": -0.367, "structure_is_from": "the Materials Project"}, {"formula": "NbSb2", "space_group": "C2/m", "share_of_atoms": 0.153, "formation_energy_eV_per_atom": -0.319, "structure_is_from": "the Materials Project"}], "energy_above_that_mixture_meV_per_atom": 20}, "notes_on_the_results": {"notes": ["Through its 3 C, each Ti shares edges with 2 Ti and 1 Nb, and corners with 5 Ti (Ti–C–Ti 98 to 180°) and 4 Nb. Through its 3 C, Nb shares edges with 2 Ti and 1 Nb, and corners with 8 Ti and 1 Nb (Nb–C–Nb 180°). That count leaves out Sb.", "The formation energy is relative to ω-Ti (lower in r²SCAN than its usual form), bcc Nb, graphite and rhombohedral Sb.", "No lower state came from starting with parallel or opposed spins."]}, "run_times": {"relaxation_and_ground_state": ["The learned potential PET-MAD, first guess at the structure, which DFT may not use (24 atoms): 18 s on 4 vCPUs (AMD EPYC).", "r²SCAN single point, 12 runs: from 9 s (24 atoms, 96 k-points, light settings) to 38 s (48 atoms, 48 k-points, spin-polarised, light settings) on 16 vCPUs (AMD EPYC), summing to 4.2 min.", "r²SCAN relaxation, 2 runs (24 atoms): 22 s (120 k-points, 6 steps) and 51 s (300 k-points, 5 steps) on 16 vCPUs (AMD EPYC).", "r²SCAN single point with band energies (24 atoms, 144 k-points, bands at 183 k-points): 42 s on 16 vCPUs (AMD EPYC).", "r²SCAN single point with density of states (24 atoms, 50 k-points, 400-point k-mesh for the density of states): 19 s on 16 vCPUs (AMD EPYC).", "r²SCAN+SOC single point with density of states (24 atoms, 50 k-points, 400-point k-mesh for the density of states): 77 s on 16 vCPUs (AMD EPYC).", "Together these used 2.1 vCPU-hours."]}}